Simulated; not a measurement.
{"formula": "YTe", "space_group": "P-6m2", "property": "magnetic ground state among collinear orders", "method": {"name": "r²SCAN+rVV10", "program": "dft", "known_error": "On metals with no moment on V to Ni or in an f shell in our tests, it told rightly whether a magnet has a net moment or is an antiferromagnet in 4 of 7, gave moments to 7 of 18 that have no magnetic order, and made weak magnets' moments several times too large. Its competing phases and elements may have used any of our builds. Put on one zero, their energies agreed within 0.13 meV per atom in nine of ten, but about one magnetic run in fifty ended in another state."}, "notes": ["The moments are spins alone, and a site's is that within a sphere whose radius is about 0.4 of its atom's shortest bond.", "The values with spin–orbit coupling rest on a further run, with no atom moved and the spins started along c. All the others leave it out.", "r²SCAN+rVV10 can give a metal moments that are too large, or that the real one lacks, and can choose the wrong order."], "caution": "Some of these results are doubtful; see the notes after them.", "values": {"magnetic_order": "ferromagnetic", "kind_of_order_is_decided_in_this_method": true, "net_moment_μB_per_formula_unit": 0.84, "magnetisation_T": 0.17, "site_moments_μB": {"Y": 0.33}, "spin_polarisation_at_fermi_level_percent": -17, "with_spin_orbit": {"sizes_of_spin_moments_μB": {"Y": 0.32}, "net_spin_moment_μB_per_formula_unit": 0.82}, "without_it_on_the_same_k_points": {"sizes_of_spin_moments_μB": {"Y": 0.32}, "net_spin_moment_μB_per_formula_unit": 0.83}, "list_of_orders": [{"order": "parallel spins", "energy_meV_per_magnetic_atom": 0}, {"order": "spins opposed in half of the Y–Y pairs at 4.05 Å and half at 5.75 Å", "energy_meV_per_magnetic_atom": 15.3}, {"order": "spins opposed in all of the Y–Y pairs at 4.05 Å and all at 5.75 Å", "energy_meV_per_magnetic_atom": 34}, {"order": "no moments", "energy_meV_per_magnetic_atom": 126}]}, "structure": {"cell": {"a": 4.088, "c": 4.048}, "sites": [["Y", "1a", 0, 0, 0], ["Te", "1d", "1/3", "2/3", 0.5]], "relaxed_in": "r²SCAN+rVV10", "starting_structure": "a calculated one from the Alexandria database"}, "ground_state": {"method": "r²SCAN+rVV10", "program": "dft", "energy_above_hull_meV_per_atom": 9}, "notes_on_the_results": {"notes": ["By their coarse meshes of k-points, the list's energies can be several meV off.", "The polarisation is averaged over about 0.1 eV, and is negative since it favours the minority spin.", "The crystal lies 9 meV per atom above another structure of this formula, one built by analogy with a form of ScTe, in space group P6_3/mmc.", "This is the lowest state found from six collinear starts. The list's distances and energies, per Y, are from rougher runs with fewer k-points, on the structure relaxed from parallel spins. With the two compared states relaxed and with the full k-points, the best other state of short period (spins opposed in all of the pairs at 4.05 Å and all at 5.75 Å) lies 34 meV per Y higher. An order that turns over less often, as with two layers up and two down, or unevenly, as with one spin in four, lies closer to parallel spins, at +15.8 meV per Y with the full k-points, but isn't counted as the best other state."]}}